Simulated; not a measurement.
{"material": "Ti₃Cu₄ on c-BN(001)", "family": "contacts to nitride semiconductors", "design": {"semiconductor": "c-BN", "face": "(001)", "contact": "Ti3Cu4"}, "name": "Ti₃Cu₄ on c-BN(001)", "semiconductor": "c-BN", "semiconductor_face": "(001)", "contact": "Ti3Cu4", "contact_structure": "relaxed from COD 1525233", "contact_space_group": "I4/mmm", "spin": "none, so any magnetic order is left out", "terminating_element": null, "segregated_element": null, "method": "Periodic cells of alternating semiconductor and contact, each with two interfaces and its own orientation of the contact, which takes the strain. The learned potential PET-MAD chose each cell's endings and arrangement. Our DFT code then relaxed all but the semiconductor's middle in r²SCAN (PAW, 480 eV). A barrier joins r²SCAN's Fermi level to the bulk's HSE06 band edges through the electrostatic potential in that middle, with spin–orbit coupling in the valence edge. It and the interface energy are means of the cell's two interfaces. The interface energy is against the bulk semiconductor and the strained contact, whose strain energy is the learned potential's, at the chemical potentials given, which are in the middle of any range that is left free, and against the pure element for any added atoms. That with no reservoir has each cell at the potentials that favour it least, of those that the two crystals allow. A relaxation has settled once its forces are under 0.12 eV/Å and the next step promises under 0.03 eV, or once they are under 0.35 eV/Å and two steps have gained under 0.03 eV.", "check_against_measurements": {"summary": "This method failed its comparison with measurements on such contacts. Against published electron barriers of 13 contacts on GaN and AlN, it was 1.16 eV off (root mean square), though studies of n-type and p-type layers differ by more than that among themselves. Within one study, the difference between two contacts was 1.00 eV off, which is worse than the 0.42 eV of predicting none. AlGaN₂, BN, most compounds and interface energies are unchecked. That comparison came before the search was made to favour stoichiometric faces, and a rerun of most of its cases was still worse than predicting none. The calculated gaps of GaN and AlN are 3.15 and 5.61 eV, against a measured 3.43 (Liu et al., MRS Proceedings) and 6.02 (Physical Review B 82, 075208, 2010). So these values are this method's, and aren't known to be a real contact's.", "properties": {}}, "notes": ["with one cell, the barrier is that of the arrangement found, and another search could give a different one", "every interface is clean and at 0 K; the search lets the outer 3 to 4 Å of each crystal mix, which for a reactive metal can take up most or all of the contact, as that may be only 11 Å thick", "the search is short and can miss the lowest arrangement, and the barriers have no image lowering or band bending", "the k-mesh is shifted to leave out the zone's centre, so states at a band's very edge aren't sampled; a negative barrier means that the Fermi level lies in the band, and its size is rough", "VASP supplied the band edges' small steps from the k-mesh to the true extrema, and the spin–orbit shift", "in choosing the cells, any more or less N than a stoichiometric face has was priced at whichever end of the semiconductor's range of chemical potentials favours it least"], "electron_barrier_eV": 3.18, "hole_barrier_eV": 2.6, "hse06_band_gap_eV": 5.78, "interface_energy_J_per_m2": 2.53, "interface_energy_with_no_reservoir_J_per_m2": 3.31, "values_are": "means over the cells", "cells_without_a_result": 0, "barrier_standard_error_eV": 0.27, "barrier_standard_error_is": "from the 0.27 eV by which such a contact's cells usually scatter", "chemical_potentials_against_the_elements_eV": {"B": -1.32, "N": -1.32, "Ti": -0.16, "Cu": -0.12}, "cells": [{"contact_face": "(001)", "contact_strains_percent": [3.7, 3.7], "area_angstrom2": 52.2, "formula": "B74Cu31N77Ti30", "electron_barrier_eV": 3.18, "hole_barrier_eV": 2.6, "interface_energy_J_per_m2": 2.53, "rough_electron_barriers_at_the_semiconductors_upper_and_lower_faces_from_the_field_in_its_middle_eV": [3.09, 3.27], "k_mesh": [4, 4, 1], "largest_force_eV_per_angstrom": 0.246, "relaxation_settled": true, "thickest_mixed_layer_angstrom": 0.0, "contact_atoms": 61, "contact_atoms_over_3.6_angstrom_from_the_semiconductors": 40, "structure_from_the_learned_potential": {"lattice_angstrom": [[5.11, 5.11, 0.0], [-5.11, 5.11, 0.0], [-0.738, 4.051, 34.28]], "species": ["Cu", "Cu", "Cu", "Cu", "Cu", "Cu", "Cu", "Cu", "Cu", "Cu", "Ti", "Ti", "Ti", "Ti", "Ti", "B", "N", "N", "N", "N", "N", "N", "N", "N", "B", "B", "B", "B", "B", "B", "B", "B", "N", "N", "N", "N", "N", "N", "N", "N", "B", "B", "B", "B", "B", "B", "B", "B", "N", "N", "N", "N", "N", "N", "N", "N", "B", "B", "B", "B", "B", "B", "B", "B", "N", "N", "N", "N", "N", "N", "N", "N", "B", "B", "B", "B", "B", "B", "B", "B", "N", "N", "N", "N", "N", "N", "N", "N", "B", "B", "B", "B", "B", "B", "B", "B", "N", "N", "N", "N", "N", "N", "N", "N", "B", "B", "B", "B", "B", "B", "B", "B", "N", "N", "N", "N", "N", "N", "N", "N", "B", "B", "B", "B", "B", "B", "B", "B", "N", "N", "N", "N", "N", "N", "N", "N", "B", "B", "B", "B", "B", "B", "B", "B", "N", "N", "N", "N", "N", "N", "N", "N", "B", "B", "B", "B", "B", "B", "B", "B", "N", "N", "N", "N", "B", "N", "Cu", "Ti", "Ti", "Ti", "Ti", "Ti", "Ti", "Ti", "Ti", "Ti", "Ti", "Cu", "Cu", "Cu", "Cu", "Cu", "Cu", "Cu", "Cu", "Cu", "Cu", "Ti", "Ti", "Ti", "Ti", "Ti", "Cu", "Cu", "Cu", "Cu", "Cu", "Cu", "Cu", "Cu", "Cu", "Cu", "Ti", "Ti", "Ti", "Ti", "Ti", "Ti", "Ti", "Ti", "Ti", "Ti"], "cartesian_positions_angstrom": [[3.536, 5.624, -12.137], [-3.673, 4.576, -12.161], [-0.119, 3.536, -12.131], [-2.607, 7.298, -12.042], [0.738, 6.555, -11.824], [-2.113, 2.799, -11.091], [-1.534, 5.21, -11.002], [0.27, 1.417, -10.919], [-0.809, 8.691, -10.921], [1.903, 4.256, -10.839], [-3.806, 3.944, -9.62], [-2.854, 6.698, -9.292], [2.8, 6.279, -9.271], [-0.017, 6.474, -9.239], [-0.183, 3.602, -9.232], [-1.194, 8.92, -8.973], [1.225, 5.121, -8.187], [1.301, 7.661, -8.169], [-1.219, 5.13, -8.168], [-3.782, 5.168, -8.142], [3.823, 5.03, -8.1], [-1.318, 7.703, -8.104], [-1.274, 2.498, -8.061], [1.236, 2.584, -8.041], [-5.082, 5.145, -7.267], [-2.514, 5.111, -7.28], [2.516, 5.078, -7.221], [-2.541, 2.564, -7.223], [0.007, 5.126, -7.207], [0.03, 7.668, -7.187], [2.526, 2.578, -7.161], [-0.007, 2.512, -7.172], [-2.538, 3.846, -6.33], [0.021, 8.955, -6.33], [2.538, 6.381, -6.302], [-2.544, 6.378, -6.303], [-0.0, 1.257, -6.294], [2.535, 3.841, -6.28], [0.005, 6.397, -6.287], [-0.009, 3.832, -6.279], [-3.812, 3.838, -5.419], [3.844, 3.84, -5.4], [3.831, 6.376, -5.4], [-1.282, 3.839, -5.395], [-3.825, 6.374, -5.402], [-1.281, 6.387, -5.395], [1.281, 6.387, -5.387], [1.263, 3.833, -5.374], [-1.272, 7.667, -4.511], [-1.282, 2.552, -4.51], [-3.825, 5.106, -4.514], [1.287, 7.671, -4.512], [3.834, 5.107, -4.508], [-1.276, 5.112, -4.5], [1.277, 2.544, -4.504], [1.271, 5.112, -4.498], [5.117, 5.11, -3.611], [-0.003, 2.551, -3.609], [-2.552, 2.557, -3.607], [-2.551, 5.108, -3.606], [2.559, 2.556, -3.607], [2.554, 5.109, -3.606], [0.0, 5.111, -3.598], [0.007, 7.669, -3.609], [0.0, 1.278, -2.71], [0.0, 3.832, -2.71], [-2.555, 3.832, -2.71], [-2.555, 6.387, -2.71], [2.555, 3.832, -2.71], [2.555, 6.387, -2.71], [0.0, 6.387, -2.71], [0.0, 8.942, -2.71], [-3.832, 3.832, -1.807], [1.278, 1.278, -1.807], [3.832, 6.387, -1.807], [-1.278, 3.832, -1.807], [-1.278, 6.387, -1.807], [3.832, 3.832, -1.807], [1.278, 3.832, -1.807], [1.278, 6.387, -1.807], [-3.832, 5.11, -0.903], [1.278, 2.555, -0.903], [-1.278, 2.555, -0.903], [-1.278, 5.11, -0.903], [-1.278, 7.665, -0.903], [3.832, 5.11, -0.903], [1.278, 5.11, -0.903], [1.278, 7.665, -0.903], [-2.555, 2.555, 0.0], [-2.555, 5.11, 0.0], [5.11, 5.11, 0.0], [0.0, 2.555, 0.0], [0.0, 5.11, 0.0], [0.0, 7.665, 0.0], [2.555, 2.555, 0.0], [2.555, 5.11, 0.0], [-2.555, 3.832, 0.903], [-2.555, 6.387, 0.903], [0.0, 1.278, 0.903], [0.0, 3.832, 0.903], [0.0, 6.387, 0.903], [0.0, 8.942, 0.903], [2.555, 3.832, 0.903], [2.555, 6.387, 0.903], [3.832, 6.387, 1.807], [-1.278, 3.832, 1.807], [-3.832, 3.832, 1.807], [1.278, 1.278, 1.807], [1.278, 3.832, 1.807], [1.278, 6.387, 1.807], [-1.278, 6.387, 1.807], [3.832, 3.832, 1.807], [-1.278, 2.555, 2.71], [-1.278, 5.11, 2.71], [-3.832, 5.11, 2.71], [1.278, 2.555, 2.71], [1.278, 5.11, 2.71], [1.278, 7.665, 2.71], [-1.278, 7.665, 2.71], [3.832, 5.11, 2.71], [5.107, 5.109, 3.61], [-0.0, 2.559, 3.614], [2.556, 7.674, 3.603], [-2.55, 5.109, 3.604], [2.558, 2.558, 3.606], [2.556, 5.098, 3.604], [-0.004, 5.104, 3.612], [-0.001, 7.674, 3.61], [2.553, 6.388, 4.492], [-0.014, 6.389, 4.506], [-2.554, 6.385, 4.504], [2.56, 3.817, 4.516], [0.0, 1.277, 4.514], [-2.546, 3.85, 4.512], [-0.013, 3.828, 4.531], [-0.001, 8.95, 4.531], [1.27, 6.392, 5.357], [3.825, 6.388, 5.382], [1.29, 3.807, 5.398], [-3.824, 6.377, 5.4], [-3.802, 3.854, 5.408], [-1.281, 6.396, 5.412], [3.816, 3.827, 5.433], [-1.3, 3.844, 5.439], [1.3, 5.088, 6.254], [1.292, 7.694, 6.264], [3.822, 5.13, 6.304], [1.281, 2.53, 6.312], [-1.303, 2.556, 6.338], [-3.795, 5.128, 6.348], [-1.286, 7.644, 6.367], [-1.265, 5.149, 6.369], [2.515, 7.398, 7.108], [2.531, 5.265, 7.143], [0.017, 0.031, 7.189], [-2.583, 7.346, 7.209], [0.07, 5.1, 7.19], [0.037, 7.697, 7.22], [0.008, 2.553, 7.231], [-2.517, 5.401, 7.33], [0.005, 8.992, 8.015], [0.379, 6.441, 8.06], [0.04, 3.856, 8.091], [-0.023, 1.292, 8.129], [1.986, 6.383, 8.428], [-2.436, 4.704, 8.871], [1.837, 3.788, 8.94], [3.876, 4.931, 9.2], [-3.42, 6.371, 9.35], [-1.2, 2.699, 9.346], [1.083, 8.398, 9.495], [-0.386, 5.427, 9.567], [2.077, 6.334, 11.117], [-1.265, 7.653, 11.175], [-2.226, 4.497, 11.24], [0.804, 3.44, 11.321], [-0.038, 0.287, 11.427], [-0.152, 5.604, 12.516], [0.958, 8.308, 12.528], [-3.171, 6.594, 12.599], [-1.232, 2.427, 12.596], [2.925, 4.428, 12.662], [-0.122, 0.336, 13.908], [-1.141, 7.56, 13.824], [-2.209, 4.493, 13.824], [1.919, 6.407, 13.834], [0.828, 3.48, 13.857], [-1.188, 2.4, 15.16], [2.922, 4.436, 15.207], [-3.206, 6.537, 15.169], [0.907, 8.519, 15.139], [-0.165, 5.497, 15.133], [-0.114, 0.357, 16.491], [-1.132, 7.527, 16.474], [-2.19, 4.474, 16.458], [1.877, 6.473, 16.476], [0.834, 3.457, 16.478], [-1.2, 2.395, 17.736], [2.923, 4.445, 17.757], [-3.191, 6.546, 17.74], [0.904, 8.532, 17.728], [-0.166, 5.488, 17.733], [-0.131, 0.368, 19.102], [-1.134, 7.547, 19.101], [-2.206, 4.458, 19.082], [1.889, 6.469, 19.108], [0.845, 3.441, 19.101], [-1.215, 2.37, 20.789], [2.95, 4.439, 20.792], [-3.222, 6.556, 20.737], [0.949, 8.551, 20.786], [-0.211, 5.475, 20.747]]}, "structure_relaxed_in_r2scan": {"lattice_angstrom": [[5.11, 5.11, 0.0], [-5.11, 5.11, 0.0], [-0.701, 4.088, 34.277]], "species": ["Cu", "Cu", "Cu", "Cu", "Cu", "Cu", "Cu", "Cu", "Cu", "Cu", "Ti", "Ti", "Ti", "Ti", "Ti", "B", "N", "N", "N", "N", "N", "N", "N", "N", "B", "B", "B", "B", "B", "B", "B", "B", "N", "N", "N", "N", "N", "N", "N", "N", "B", "B", "B", "B", "B", "B", "B", "B", "N", "N", "N", "N", "N", "N", "N", "N", "B", "B", "B", "B", "B", "B", "B", "B", "N", "N", "N", "N", "N", "N", "N", "N", "B", "B", "B", "B", "B", "B", "B", "B", "N", "N", "N", "N", "N", "N", "N", "N", "B", "B", "B", "B", "B", "B", "B", "B", "N", "N", "N", "N", "N", "N", "N", "N", "B", "B", "B", "B", "B", "B", "B", "B", "N", "N", "N", "N", "N", "N", "N", "N", "B", "B", "B", "B", "B", "B", "B", "B", "N", "N", "N", "N", "N", "N", "N", "N", "B", "B", "B", "B", "B", "B", "B", "B", "N", "N", "N", "N", "N", "N", "N", "N", "B", "B", "B", "B", "B", "B", "B", "B", "N", "N", "N", "N", "B", "N", "Cu", "Ti", "Ti", "Ti", "Ti", "Ti", "Ti", "Ti", "Ti", "Ti", "Ti", "Cu", "Cu", "Cu", "Cu", "Cu", "Cu", "Cu", "Cu", "Cu", "Cu", "Ti", "Ti", "Ti", "Ti", "Ti", "Cu", "Cu", "Cu", "Cu", "Cu", "Cu", "Cu", "Cu", "Cu", "Cu", "Ti", "Ti", "Ti", "Ti", "Ti", "Ti", "Ti", "Ti", "Ti", "Ti"], "cartesian_positions_angstrom": [[3.546, 5.605, -12.126], [-3.611, 4.555, -12.196], [-0.113, 3.527, -12.133], [-2.609, 7.289, -12.067], [0.737, 6.534, -11.864], [-2.099, 2.762, -11.126], [-1.498, 5.236, -11.01], [0.282, 1.403, -10.927], [-0.797, 8.629, -10.92], [1.895, 4.246, -10.832], [-3.779, 3.94, -9.683], [-2.905, 6.675, -9.294], [2.839, 6.302, -9.288], [-0.002, 6.461, -9.242], [-0.177, 3.605, -9.218], [-1.223, 8.919, -8.976], [1.232, 5.134, -8.208], [1.286, 7.68, -8.179], [-1.218, 5.121, -8.182], [-3.776, 5.162, -8.157], [3.835, 5.027, -8.12], [-1.341, 7.697, -8.138], [-1.287, 2.503, -8.076], [1.211, 2.578, -8.065], [-5.072, 5.135, -7.289], [-2.522, 5.104, -7.284], [2.526, 5.072, -7.237], [-2.559, 2.57, -7.243], [0.004, 5.128, -7.227], [0.024, 7.687, -7.201], [2.513, 2.577, -7.184], [-0.027, 2.505, -7.178], [-2.552, 3.838, -6.332], [0.015, 8.953, -6.335], [2.541, 6.374, -6.33], [-2.547, 6.393, -6.318], [-0.0, 1.25, -6.31], [2.534, 3.836, -6.306], [0.0, 6.404, -6.31], [-0.007, 3.836, -6.299], [-3.824, 3.839, -5.424], [3.834, 3.84, -5.42], [3.824, 6.374, -5.424], [-1.282, 3.838, -5.419], [-3.827, 6.374, -5.417], [-1.282, 6.394, -5.415], [1.28, 6.388, -5.417], [1.262, 3.832, -5.404], [-1.275, 7.67, -4.516], [-1.281, 2.55, -4.52], [-3.831, 5.109, -4.512], [1.285, 7.665, -4.518], [3.831, 5.108, -4.514], [-1.28, 5.115, -4.512], [1.275, 2.551, -4.514], [1.274, 5.112, -4.512], [5.11, 5.109, -3.612], [-0.003, 2.552, -3.615], [-2.553, 2.556, -3.614], [-2.554, 5.109, -3.612], [2.553, 2.556, -3.614], [2.551, 5.109, -3.612], [-0.002, 5.111, -3.612], [0.004, 7.668, -3.616], [0.0, 1.278, -2.71], [0.0, 3.832, -2.71], [-2.555, 3.832, -2.71], [-2.555, 6.387, -2.71], [2.555, 3.832, -2.71], [2.555, 6.387, -2.71], [0.0, 6.387, -2.71], [0.0, 8.942, -2.71], [-3.832, 3.832, -1.807], [1.278, 1.278, -1.807], [3.832, 6.387, -1.807], [-1.278, 3.832, -1.807], [-1.278, 6.387, -1.807], [3.832, 3.832, -1.807], [1.278, 3.832, -1.807], [1.278, 6.387, -1.807], [-3.832, 5.11, -0.903], [1.278, 2.555, -0.903], [-1.278, 2.555, -0.903], [-1.278, 5.11, -0.903], [-1.278, 7.665, -0.903], [3.832, 5.11, -0.903], [1.278, 5.11, -0.903], [1.278, 7.665, -0.903], [-2.555, 2.555, 0.0], [-2.555, 5.11, 0.0], [5.11, 5.11, 0.0], [0.0, 2.555, 0.0], [0.0, 5.11, 0.0], [0.0, 7.665, 0.0], [2.555, 2.555, 0.0], [2.555, 5.11, 0.0], [-2.555, 3.832, 0.903], [-2.555, 6.387, 0.903], [0.0, 1.278, 0.903], [0.0, 3.832, 0.903], [0.0, 6.387, 0.903], [0.0, 8.942, 0.903], [2.555, 3.832, 0.903], [2.555, 6.387, 0.903], [3.832, 6.387, 1.807], [-1.278, 3.832, 1.807], [-3.832, 3.832, 1.807], [1.278, 1.278, 1.807], [1.278, 3.832, 1.807], [1.278, 6.387, 1.807], [-1.278, 6.387, 1.807], [3.832, 3.832, 1.807], [-1.278, 2.555, 2.71], [-1.278, 5.11, 2.71], [-3.832, 5.11, 2.71], [1.278, 2.555, 2.71], [1.278, 5.11, 2.71], [1.278, 7.665, 2.71], [-1.278, 7.665, 2.71], [3.832, 5.11, 2.71], [5.108, 5.105, 3.616], [-0.004, 2.554, 3.617], [2.558, 7.671, 3.606], [-2.55, 5.11, 3.613], [2.559, 2.553, 3.612], [2.557, 5.105, 3.606], [-0.006, 5.108, 3.611], [-0.003, 7.674, 3.614], [2.556, 6.391, 4.494], [-0.005, 6.39, 4.505], [-2.554, 6.384, 4.513], [2.556, 3.823, 4.51], [-0.003, 1.271, 4.514], [-2.548, 3.843, 4.52], [-0.009, 3.831, 4.526], [-0.003, 8.948, 4.535], [1.27, 6.382, 5.37], [3.828, 6.384, 5.398], [1.287, 3.806, 5.406], [-3.828, 6.384, 5.417], [-3.807, 3.854, 5.428], [-1.275, 6.39, 5.423], [3.813, 3.827, 5.442], [-1.298, 3.842, 5.45], [1.29, 5.084, 6.262], [1.283, 7.681, 6.265], [3.819, 5.128, 6.312], [1.28, 2.536, 6.316], [-1.31, 2.551, 6.343], [-3.796, 5.128, 6.357], [-1.296, 7.642, 6.358], [-1.274, 5.141, 6.377], [2.497, 7.42, 7.13], [2.519, 5.231, 7.15], [0.019, 0.027, 7.212], [-2.58, 7.438, 7.224], [0.055, 5.109, 7.187], [0.021, 7.7, 7.212], [0.008, 2.549, 7.23], [-2.512, 5.351, 7.334], [-0.01, 8.975, 8.029], [0.322, 6.438, 8.041], [0.046, 3.849, 8.098], [-0.025, 1.295, 8.134], [1.976, 6.406, 8.433], [-2.409, 4.704, 8.843], [1.851, 3.751, 8.902], [3.842, 4.899, 9.225], [-3.438, 6.352, 9.339], [-1.2, 2.674, 9.35], [1.128, 8.533, 9.531], [-0.23, 5.407, 9.557], [2.088, 6.36, 11.053], [-1.139, 7.677, 11.15], [-2.149, 4.55, 11.186], [0.866, 3.429, 11.284], [0.016, 0.374, 11.394], [-0.084, 5.594, 12.49], [1.038, 8.394, 12.505], [-3.074, 6.616, 12.585], [-1.222, 2.473, 12.559], [2.977, 4.456, 12.605], [-0.054, 0.354, 13.881], [-1.042, 7.581, 13.794], [-2.135, 4.528, 13.796], [1.957, 6.44, 13.795], [0.882, 3.49, 13.83], [-1.137, 2.421, 15.133], [2.98, 4.46, 15.171], [-3.14, 6.558, 15.156], [0.988, 8.542, 15.125], [-0.101, 5.517, 15.122], [-0.06, 0.372, 16.469], [-1.069, 7.555, 16.452], [-2.122, 4.494, 16.445], [1.938, 6.487, 16.461], [0.894, 3.476, 16.46], [-1.136, 2.409, 17.717], [2.977, 4.469, 17.733], [-3.134, 6.557, 17.722], [0.968, 8.552, 17.71], [-0.108, 5.509, 17.717], [-0.072, 0.386, 19.105], [-1.065, 7.573, 19.083], [-2.147, 4.465, 19.074], [1.943, 6.492, 19.112], [0.902, 3.463, 19.095], [-1.151, 2.393, 20.757], [3.013, 4.462, 20.757], [-3.135, 6.57, 20.697], [1.003, 8.574, 20.752], [-0.182, 5.495, 20.716]]}}], "notes_on_the_results": {"notes": ["the search could add or remove atoms at the chemical potentials given, as if from a reservoir, and the interface energy includes what that gained; had the two crystals been their only source, with pure elements left over, the same cells would give 3.31 J/m², or less if those elements reacted in turn"]}, "run_times": ["structure search with the learned potential PET-MAD (212 atoms): 1,143 s on 16 vCPUs (Intel Xeon).", "r²SCAN relaxation in our DFT code (212 atoms): 936 s on 16 vCPUs (Intel Xeon).", "r²SCAN single point in our DFT code (212 atoms): 1,192 s on 16 vCPUs (Intel Xeon)."]}